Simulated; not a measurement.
{"formula": "Cs5Cd2Tl11", "space_group": "Amm2", "property": "Bader charges", "method": {"name": "r²SCAN, with Bader's analysis of the density", "program": "our DFT code", "known_error": "In our tests on over 100 crystals, our DFT code's and VASP's mean charges of an element differed by 0.01 e in the median, and by about 0.3 e at most, in perchlorates, where our DFT code's match a calculation with all the electrons."}, "notes": ["Sites are numbered by element in the order of the structure's list, and are given only where an element's atoms differ by 0.05 e or more.", "A Bader charge is not an oxidation state: in a salt it's usually smaller, and in an alloy it also counts how the atoms share the space.", "Our own script averages the atoms' charges, and gives any maximum of the density on a bond between two like atoms of a non-metal or metalloid to those atoms.", "Electrons between the atoms, as in an electride, count as an atom's unless the density has a maximum there.", "The values leave out spin–orbit coupling."], "values": {"mean_charges_e": {"Cs": 0.67, "Cd": -0.04, "Tl": -0.3}, "charges_of_unlike_sites_e": {"Tl1": -0.24, "Tl2": -0.44, "Tl3": -0.32, "Tl4": -0.34, "Tl5": -0.29, "Tl6": -0.27, "Tl7": -0.23}, "mean_basin_volumes_Å3": {"Cs": 46.4, "Cd": 21.9, "Tl": 38.9}}, "structure": {"cell": {"a": 5.723, "b": 18.333, "c": 13.432}, "sites": [["Cs", "2a", 0, 0, 0], ["Cs", "4d", 0, 0.1904, 0.2147], ["Cs", "4e", 0.5, 0.1913, 0.925], ["Cd", "4c", 0.2501, 0, 0.5698], ["Tl", "2a", 0, 0, 0.3518], ["Tl", "2b", 0.5, 0, 0.205], ["Tl", "2b", 0.5, 0, 0.7904], ["Tl", "4d", 0, 0.0958, 0.7417], ["Tl", "4d", 0, 0.155, 0.5003], ["Tl", "4e", 0.5, 0.0993, 0.3936], ["Tl", "4e", 0.5, 0.1533, 0.6353]], "relaxed_in": "r²SCAN", "starting_structure": "a calculated one from the Materials Project"}, "ground_state": {"method": "r²SCAN", "program": "our DFT code", "energy_above_hull_meV_per_atom": 0, "magnetic_order": "none"}, "run_times": {"this_property": ["Our DFT code, r²SCAN single point with Bader charges (18 atoms, 144 k-points): 41 s on 16 vCPUs (AMD EPYC)."]}}